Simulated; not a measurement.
{"formula": "GdFeO3", "space_group": "Pnma", "property": "a calculation that gave no result", "of": "the optical frequencies, with the atoms that move in each", "method": {"name": "lattice dynamics at Γ, starting from the crystal as relaxed in optB86b-vdW", "program": "VASP 6.6.1", "in_general": "The harmonic frequencies at the zone centre of the primitive cell are calculated in the ground state's own method and magnetic order, for a metal or an insulator. They leave out the longitudinal shift, anharmonicity and the rest of the zone, so they can't show that a crystal is stable. Against 15 or more crystals' measurements, r²SCAN's and HSE06's highest frequency was typically 2 or 3% off, more if soft. Our DFT code gives the force constants, or VASP the forces on displaced atoms, from which our own scripts take them. The scripts impose the crystal's symmetry and the acoustic sum rule, and find the modes."}, "notes": ["Its times may leave out other runs that it had begun."], "structure": {"cell": {"a": 5.646, "b": 7.627, "c": 5.312}, "sites": [["Gd", "4c", 0.0686, 0.25, 0.4818], ["Fe", "4a", 0, 0, 0], ["O", "4c", 0.4662, 0.25, 0.604], ["O", "8d", 0.1967, 0.5535, 0.6945]], "relaxed_in": "optB86b-vdW", "starting_structure": "a measured one from the Crystallography Open Database"}, "notes_on_the_results": {"notes": ["It was stopped before it finished."]}, "run_times": {"this_calculation": ["VASP, optB86b-vdW forces in one displaced cell for Γ phonons, 13 runs (20 atoms, 180 k-points, spin-polarised): 41 min to 3.7 h each on 16 vCPUs, summing to 29 h.", "VASP, optB86b-vdW forces in one displaced cell for Γ phonons, unfinished (20 atoms, 180 k-points, spin-polarised): 4.0 h on 16 vCPUs (AMD EPYC).", "Together these used 533 vCPU-hours."]}}